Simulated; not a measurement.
{"material": "amorphous Si₆₄H₂₇N₉ at 2.093 g/cm³", "nominal_atomic_percent": {"H": 27.0, "N": 9.0, "Si": 64.0}, "how_its_cells_were_made": "Learned potentials (NEPs) cooled 6 melts of about 122 atoms (starting temperature 2600 to 3000 K) at 6.6 to 96 K/ps, at the stated density. Of several coolings of each, the amorphous one of lowest energy was annealed by the learned potential PET-MAD. The amorphous ones were 6 from NEP89. VASP, in r²SCAN+rVV10 without spin, then relaxed each glass's atoms at 0 K. Springs hindered gas molecules from forming while it was hot. The density is an input. So fast a quench leaves far more dangling bonds than a real film has, and the composition may really crystallise or unmix.", "cell": "Number 5 of 6. One cell's values scatter about the glass's.", "atoms_in_the_cell": {"H": 33, "N": 11, "Si": 78}, "structure": {"method": "A learned potential's quench, last relaxed in r²SCAN+rVV10 by our DFT code.", "cubic_cell_side_angstrom": 12.357, "positions_angstrom": {"H": [[10.35, 3.89, 3.91], [4.61, 10.34, 3.25], [4.61, 8.01, 0.59], [11.88, 6.97, 8.68], [10.38, 12.14, 1.66], [2.8, 10.64, 4.75], [6.73, 1.56, 11.09], [7.88, 5.75, 1.64], [1.76, 1.63, 7.49], [5.49, 10.81, 7.52], [6.31, 11.46, 4.6], [3.93, 0.82, 4.58], [3.45, 9.96, 6.98], [3.39, 6.65, 4.42], [2.18, 12.14, 3.37], [9.29, 4.16, 1.39], [3.16, 4.8, 5.2], [6.01, 0.96, 3.13], [4.3, 3.07, 4.3], [2.09, 3.86, 1.92], [2.34, 12.09, 5.94], [11.46, 4.55, 1.84], [1.63, 6.08, 1.21], [5.66, 1.36, 6.59], [0.78, 10.89, 3.38], [4.74, 5.31, 3.51], [0.7, 12.25, 1.77], [4.37, 0.43, 7.81], [4.15, 10.28, 10.48], [9.9, 6.04, 2.89], [0.24, 2.76, 3.38], [2.83, 7.51, 1.94], [11.84, 2.48, 1.84]], "N": [[11.47, 2.14, 0.96], [0.61, 4.23, 12.13], [1.18, 6.39, 10.68], [7.38, 0.25, 8.26], [7.1, 2.93, 0.94], [9.23, 1.89, 2.56], [7.87, 10.26, 6.73], [0.42, 10.21, 5.9], [9.04, 1.16, 12.25], [11.24, 9.16, 3.52], [10.25, 8.98, 9.02]], "Si": [[2.02, 4.74, 0.72], [5.69, 7.87, 10.13], [9.34, 7.69, 9.81], [7.8, 2.3, 11.84], [6.9, 12.15, 3.42], [9.51, 10.56, 6.12], [8.33, 3.31, 2.14], [5.07, 11.48, 10.73], [11.92, 8.45, 8.97], [2.65, 10.22, 0.36], [7.33, 7.31, 8.63], [4.24, 4.23, 10.05], [9.56, 9.06, 4.12], [8.13, 10.23, 12.1], [0.26, 6.15, 4.23], [12.09, 11.79, 9.58], [7.43, 3.89, 4.21], [9.23, 8.12, 12.14], [5.49, 6.97, 12.32], [10.08, 1.19, 1.26], [8.84, 0.92, 3.95], [7.14, 5.36, 7.47], [10.52, 2.92, 6.8], [2.89, 1.07, 3.54], [11.47, 11.02, 11.64], [4.04, 7.81, 5.06], [1.87, 11.27, 8.93], [4.66, 11.48, 0.69], [1.12, 11.65, 6.69], [10.96, 5.02, 3.15], [10.35, 10.62, 8.33], [6.71, 10.62, 1.63], [1.71, 4.58, 5.37], [6.35, 7.8, 4.83], [1.16, 2.42, 4.51], [7.44, 8.71, 2.89], [11.95, 1.79, 9.88], [3.42, 9.67, 3.84], [10.32, 5.48, 9.77], [12.06, 10.5, 4.3], [6.86, 1.7, 7.41], [5.39, 3.17, 1.28], [9.36, 7.38, 5.66], [3.03, 8.52, 7.05], [12.09, 1.23, 6.02], [10.6, 12.22, 4.89], [0.64, 8.11, 10.97], [1.39, 2.57, 8.6], [2.12, 8.8, 2.13], [3.79, 0.28, 9.17], [8.54, 3.78, 10.08], [11.31, 5.06, 7.6], [7.57, 7.11, 1.13], [11.48, 7.51, 0.38], [7.64, 5.87, 5.27], [1.26, 4.71, 7.73], [2.23, 1.44, 12.15], [6.42, 3.65, 8.82], [6.89, 10.97, 7.99], [0.99, 11.85, 0.36], [12.3, 8.02, 2.65], [9.89, 2.22, 8.92], [8.41, 2.41, 5.74], [11.56, 6.91, 6.15], [12.16, 5.58, 11.41], [3.57, 7.86, 9.21], [9.35, 12.06, 11.34], [4.35, 4.83, 12.31], [0.61, 8.75, 6.85], [3.1, 2.21, 10.13], [0.22, 2.54, 12.06], [6.74, 9.99, 10.19], [8.97, 0.1, 9.03], [3.92, 1.3, 1.4], [7.58, 8.54, 6.66], [2.4, 5.87, 9.51], [2.44, 9.5, 10.49], [5.22, 3.9, 3.5]]}}, "density": {"method": "It's an input.", "g_per_cm3": 2.09}, "pressure": {"method": "The static pressure at that density, in r²SCAN+rVV10 by our DFT code.", "known_error": "It was within 1.5 GPa of VASP's in 19 films. It depends on the quench, and isn't a prediction of a deposited film's stress.", "gpa": 0.5}, "thermal_conductivity": {"method": "Calculated by the harmonic theory of Allen and Feldman, in r²SCAN+rVV10 without spin, by our plane-wave PAW DFT code. That relaxed the cell's atoms again at its volume, to 0.003 eV/Å, and found its force constants by perturbation theory, at 500 eV and the k-point (¼, ¼, ¼). They were interpolated to 4×4×4 wavevectors. The long-ranged forces of the Born charges are left out in this cell, where the filled and empty levels at that k-point, which may be a defect's, lie within 0.5 eV, and the levels there are smeared by 0.05 eV. A mode's diffusivity sums its couplings to the others by the heat flux, and we gave that sum's delta function a Gaussian's standard deviation of 1.2 meV, which is four spacings of the lower half of the modes. The modes have Bose–Einstein statistics, and the structure is frozen at every temperature. Anharmonicity, the long free paths of sound waves, any electrons' heat and a film's interfaces are left out.", "known_error": "It failed its check, and can read far too low. For 17 films of silicon nitride, silicon and carbon at room temperature, it gave a median 0.7 of the measured value, and 0.4 to 1.0 for eight in ten. It told them apart no better than one constant does. Hydrogenated silicon came out at a third of the measured value, and a bulk diamond-like carbon at under a tenth. Three carbon films read 0.8 to 1.5 at room temperature, and 0.4 to 0.9 at 100 K.", "cautions": ["Some of these results are doubtful; see the notes after them."], "at_300_k_w_per_m_k": 0.6, "along_x_y_and_z_at_300_k_w_per_m_k": [0.596, 0.625, 0.579], "by_temperature_w_per_m_k": {"100 K": 0.362, "150 K": 0.471, "200 K": 0.536, "250 K": 0.575, "300 K": 0.6, "400 K": 0.629, "500 K": 0.644, "600 K": 0.652}, "notes_on_the_results": {"cautions": ["In this cell, halving or doubling the Gaussian changes the value at 100 K by 13%."]}}, "run_times": ["r²SCAN+rVV10 relaxation, perturbation theory and Allen–Feldman sums in our DFT code (122 atoms): 2,059 s on 16 vCPUs (AMD EPYC)."]}